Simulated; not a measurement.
{"material": "amorphous SiO₂/largely crystalline HfO₂ with an oxide layer of 75% Zr and 25% Sc", "family": "dipole layers between amorphous silica and largely crystalline hafnia", "design": {"dopant": "Zr", "codopant": "Sc", "share": 25}, "added_cations_1e14_per_cm2": {"Sc": 1.81, "Zr": 5.44}, "method": "Learned potentials made this structure. NEP89 quenched the two films, and PET-MAD relaxed them, and then, with every mass set to 25 u, melted the middle of the stack at 5000 K, held it at 3200 K for 4.5 ps, cooled it to 1400 K in 9 ps and then to 100 K, and relaxed it. r²SCAN at 500 eV (PAW, Γ point, dipole correction) then relaxed it for up to 12 steps, towards 0.12 eV/Å. Atoms tagged 0 stayed where the potentials put them, and those tagged 2 moved as one body. The undoped stacks' and crystalline oxides' values were calculated beforehand in the DFT code, with the same PAW files. A threshold shift is the vacuum step of a blank, which is the same stack with a layer of HfO₂, less this stack's.", "check_against_measurements": "This method missed its check: for six elements, differences between mean shifts were 0.32 V off, where 0.25 was allowed and predicting no change gives 0.44. That supports a large change's direction, and not its size. The other quantities are unchecked. Measured with Sc alone, in other stacks: −0.05 V for a whole film of its oxide, with fixed charge taken out (Adachi et al., ECS Transactions 11(4), 157, 2007). No measured shift was compared for Zr.", "limits": "There is no silicon channel, gate metal or fixed charge, and the layer was put at the interface by hand. The potentials have no explicit long-range electrostatics. PET-MAD's energies favour large dipoles more than r²SCAN's do, so it probably exaggerates differences between layers. The slab's free faces can set its gap. The melt's height is fixed by an assumed volume for each oxide, which the added thickness mostly repeats.", "note": "This is one small glass. Its step scatters from glass to glass by 0.6 to 1.2 V, depending on the layer, so only the mean of many is a prediction. A state's shares are as the DFT code divides it among the atoms, and another division would give other shares.", "zero_of_the_shifts": "The blank only adds HfO₂ to HfO₂, which should shift nothing, yet its vacuum step lies 0.26 ± 0.05 V from that of the stack with no layer, for an unknown cause. So the zero of these shifts is unsure by about that much, and those from the blank were mostly more negative than the measured ones. This layer's mean shift is negative from the blank and positive from the stack with no layer, so the calculation doesn't show which way it moves a threshold.", "threshold_shift_of_all_cells_V": {"mean": -0.095, "standard_error": 0.066, "cells": 127, "mean_from_the_stack_with_no_layer": 0.167}, "r2SCAN": {"vacuum_step_hafnia_less_silica_eV": -1.416, "slab_gap_eV": 4.093, "highest_filled_state_shares": {"O": 0.95, "Si": 0.03, "Hf": 0.0, "Zr": 0.01, "Sc": 0.01}, "lowest_empty_state_shares": {"O": 0.38, "Si": 0.0, "Hf": 0.61, "Zr": 0.0, "Sc": 0.0}, "threshold_shift_V": 0.245, "largest_force_left_eV_per_angstrom": 0.081, "dopants": {"Sc": {"effective_coordination_number": 4.93, "oxygen_bond_angstrom": 2.081, "share_of_its_oxygens_on_Si": 0.3, "share_of_its_oxygens_on_Hf": 0.4}, "Zr": {"effective_coordination_number": 4.59, "oxygen_bond_angstrom": 2.049, "share_of_its_oxygens_on_Si": 0.39, "share_of_its_oxygens_on_Hf": 0.39}}, "Si_O_Si_bridges": 43, "oxygens_on_one_Si": 10, "O_O_bonds": 0}, "structure_from_the_learned_potentials": {"cell_angstrom": [10.5, 10.5, 29.0], "elements": "O O O O O Si Si O O O O O O O Si O O Si O O O Si Si Si Si O O Si O O O Si O Si O O O O O O O Si O O O Si O Si O O Si Si O O Si O Si O O Si Si O O O Si O Si O O Si O Si Hf Hf Hf Hf Hf O O O O Hf O O Hf O Hf Hf Hf O O O O Hf O Hf O O O O O O O O O O O O O O O Hf Hf O Hf O Hf O O O Hf O Hf O O O O Hf O Hf O Hf Hf Hf O O O O O O O O O Hf O O Zr O Sc O O O Sc Zr O Zr O O O O O Zr Zr O O O Zr", "tags": "11101111001111100001111010001011000001101101100001000001001011000110000121212121212221212211122211122221221121121221221211112211111121221221221111111111111111111111111", "positions_angstrom": [[7.618, 5.97, 13.826], [2.351, 7.955, 10.627], [2.031, 4.438, 10.074], [6.349, 4.383, 5.803], [7.282, 8.493, 9.699], [6.948, 7.255, 13.079], [3.328, 3.914, 10.868], [6.007, 6.856, 11.811], [3.03, 7.819, 6.155], [0.044, 4.913, 8.534], [10.412, 0.4, 9.849], [8.731, 6.13, 10.425], [8.329, 7.86, 12.24], [4.322, 5.175, 10.838], [4.352, 10.39, 13.388], [4.617, 9.996, 6.324], [5.6, 1.878, 5.809], [1.66, 4.864, 8.59], [2.139, 3.711, 7.558], [6.343, 8.308, 14.058], [6.799, 4.531, 10.823], [8.408, 4.571, 10.88], [2.48, 9.01, 9.446], [7.954, 4.515, 6.068], [5.785, 5.778, 10.62], [3.749, 8.804, 8.504], [10.024, 2.492, 7.489], [2.183, 3.877, 5.937], [6.353, 1.968, 10.449], [4.959, 3.397, 7.883], [3.556, 8.958, 13.107], [2.171, 2.17, 12.919], [3.728, 3.622, 5.507], [8.817, 10.15, 6.204], [9.662, 0.844, 5.472], [1.021, 2.878, 5.341], [1.15, 9.013, 8.502], [8.206, 0.894, 12.217], [6.082, 6.405, 9.158], [2.187, 6.271, 7.995], [2.871, 3.536, 12.39], [6.667, 1.487, 12.02], [5.723, 0.973, 8.282], [9.77, 8.426, 10.068], [5.622, 0.291, 12.413], [6.803, 7.678, 8.354], [1.872, 5.429, 5.528], [10.202, 9.527, 8.986], [5.679, 7.827, 7.185], [2.486, 10.498, 10.182], [5.149, 3.364, 6.255], [10.038, 2.383, 5.861], [9.385, 9.998, 7.705], [8.171, 4.303, 7.683], [5.798, 0.552, 6.7], [3.959, 2.629, 10.079], [9.48, 3.697, 8.431], [8.848, 3.365, 5.321], [1.041, 1.843, 11.705], [4.233, 8.568, 6.99], [8.439, 7.73, 10.598], [9.018, 3.399, 9.937], [7.244, 10.468, 6.32], [8.555, 5.945, 5.551], [9.135, 7.288, 6.27], [6.649, 2.741, 13.084], [5.298, 2.281, 9.194], [8.223, 7.359, 7.629], [0.26, 7.228, 6.448], [1.817, 6.752, 6.483], [8.934, 8.699, 5.469], [1.112, 0.42, 10.922], [1.016, 1.5, 23.243], [5.13, 4.848, 19.517], [3.61, 3.251, 22.158], [10.403, 8.632, 19.547], [8.858, 6.75, 22.134], [3.81, 3.27, 20.003], [2.494, 4.999, 21.862], [6.886, 7.716, 19.091], [7.739, 5.001, 21.85], [2.479, 3.22, 18.228], [4.981, 3.255, 23.631], [7.423, 10.245, 23.668], [6.275, 1.499, 23.254], [9.036, 10.325, 19.981], [3.611, 6.752, 22.155], [7.693, 3.291, 18.047], [8.856, 10.25, 22.133], [2.167, 3.248, 23.679], [0.253, 7.933, 14.049], [1.372, 5.463, 18.459], [4.063, 8.672, 17.833], [6.276, 5.0, 23.251], [10.225, 3.25, 23.609], [1.02, 4.998, 23.244], [1.1, 10.354, 19.778], [6.62, 1.512, 17.841], [1.32, 3.581, 16.535], [5.02, 1.507, 21.672], [5.021, 8.501, 21.671], [7.424, 6.75, 23.665], [2.166, 6.751, 23.671], [3.857, 10.235, 20.014], [7.74, 8.5, 21.847], [10.268, 1.504, 21.653], [6.309, 3.164, 19.665], [9.03, 3.218, 19.976], [10.268, 8.504, 21.655], [6.8, 5.184, 18.412], [3.715, 1.516, 18.073], [6.277, 8.498, 23.249], [0.27, 5.383, 16.478], [7.424, 3.252, 23.667], [1.019, 8.501, 23.242], [4.102, 6.738, 19.863], [3.609, 10.254, 22.154], [4.98, 10.254, 23.626], [1.692, 6.865, 16.268], [2.165, 10.251, 23.675], [2.512, 10.232, 18.284], [9.538, 6.765, 19.931], [5.211, 1.474, 19.453], [9.17, 1.608, 17.789], [10.226, 6.752, 23.609], [4.98, 6.752, 23.631], [1.095, 3.195, 19.698], [5.202, 8.584, 19.574], [10.026, 10.417, 15.057], [2.922, 6.806, 17.88], [3.827, 4.867, 17.937], [10.307, 4.876, 19.588], [8.857, 3.251, 22.135], [10.411, 1.508, 19.487], [2.492, 1.503, 21.859], [10.268, 4.999, 21.657], [0.73, 9.916, 12.179], [2.495, 8.504, 21.861], [5.018, 5.005, 21.672], [1.691, 8.117, 18.817], [10.224, 10.256, 23.608], [7.739, 1.5, 21.856], [10.015, 4.902, 14.703], [7.856, 10.402, 18.159], [7.364, 3.807, 16.126], [1.194, 2.0, 14.188], [7.883, 3.822, 14.246], [9.417, 4.568, 17.801], [0.269, 1.827, 16.061], [1.251, 1.432, 17.852], [1.086, 6.271, 12.332], [9.183, 2.302, 14.603], [5.479, 8.813, 15.763], [0.184, 8.668, 15.985], [1.77, 9.686, 16.514], [7.355, 6.88, 17.337], [3.264, 1.03, 12.959], [9.659, 9.243, 17.779], [5.636, 6.894, 16.49], [9.393, 6.963, 16.487], [6.371, 10.268, 19.587], [1.837, 8.142, 12.535], [9.895, 6.211, 13.236], [7.122, 9.116, 16.841], [9.05, 4.379, 12.336], [4.706, 10.423, 14.944], [9.841, 0.902, 13.343]]}, "structure_after_r2SCAN": {"cell_angstrom": [10.5, 10.5, 29.0], "elements": "O O O O O Si Si O O O O O O O Si O O Si O O O Si Si Si Si O O Si O O O Si O Si O O O O O O O Si O O O Si O Si O O Si Si O O Si O Si O O Si Si O O O Si O Si O O Si O Si Hf Hf Hf Hf Hf O O O O Hf O O Hf O Hf Hf Hf O O O O Hf O Hf O O O O O O O O O O O O O O O Hf Hf O Hf O Hf O O O Hf O Hf O O O O Hf O Hf O Hf Hf Hf O O O O O O O O O Hf O O Zr O Sc O O O Sc Zr O Zr O O O O O Zr Zr O O O Zr", "tags": "11101111001111100001111010001011000001101101100001000001001011000110000121212121212221212211122211122221221121121221221211112211111121221221221111111111111111111111111", "positions_angstrom": [[7.577, 6.118, 13.78], [2.388, 8.076, 10.668], [2.031, 4.457, 10.073], [6.349, 4.383, 5.803], [7.264, 8.54, 9.669], [6.905, 7.392, 13.033], [3.354, 3.959, 10.832], [5.966, 6.954, 11.776], [3.03, 7.819, 6.155], [0.044, 4.913, 8.534], [10.408, 0.421, 9.824], [8.728, 6.192, 10.409], [8.296, 7.96, 12.195], [4.331, 5.224, 10.771], [4.352, 10.54, 13.346], [4.617, 9.996, 6.324], [5.6, 1.878, 5.809], [1.66, 4.864, 8.59], [2.139, 3.711, 7.558], [6.323, 8.496, 13.966], [6.816, 4.607, 10.88], [8.422, 4.634, 10.875], [2.485, 9.073, 9.437], [7.954, 4.515, 6.068], [5.794, 5.83, 10.621], [3.749, 8.804, 8.504], [10.024, 2.492, 7.489], [2.183, 3.877, 5.937], [6.378, 2.076, 10.402], [4.959, 3.397, 7.883], [3.586, 9.087, 13.136], [2.17, 2.297, 12.842], [3.728, 3.622, 5.507], [8.817, 10.15, 6.204], [9.662, 0.844, 5.472], [1.021, 2.878, 5.341], [1.15, 9.013, 8.502], [8.198, 1.023, 12.166], [6.111, 6.407, 9.148], [2.187, 6.271, 7.995], [2.925, 3.643, 12.371], [6.661, 1.608, 11.977], [5.723, 0.973, 8.282], [9.77, 8.452, 10.078], [5.593, 0.428, 12.337], [6.803, 7.678, 8.354], [1.872, 5.429, 5.528], [10.202, 9.527, 8.986], [5.679, 7.827, 7.185], [2.49, 10.592, 10.099], [5.149, 3.364, 6.255], [10.038, 2.383, 5.861], [9.385, 9.998, 7.705], [8.171, 4.303, 7.683], [5.798, 0.552, 6.7], [3.959, 2.652, 10.069], [9.48, 3.697, 8.431], [8.848, 3.365, 5.321], [1.068, 1.965, 11.601], [4.233, 8.568, 6.99], [8.417, 7.787, 10.568], [9.014, 3.439, 9.946], [7.244, 10.468, 6.32], [8.555, 5.945, 5.551], [9.135, 7.288, 6.27], [6.619, 2.859, 13.042], [5.293, 2.298, 9.173], [8.223, 7.359, 7.629], [0.26, 7.228, 6.448], [1.817, 6.752, 6.483], [8.934, 8.699, 5.469], [1.13, 0.51, 10.868], [1.073, 1.816, 23.106], [5.166, 5.157, 19.388], [3.667, 3.567, 22.021], [10.466, 8.94, 19.419], [8.916, 7.066, 21.998], [3.847, 3.58, 19.866], [2.551, 5.315, 21.726], [6.962, 8.066, 18.989], [7.796, 5.317, 21.713], [2.536, 3.517, 18.089], [5.038, 3.571, 23.494], [7.48, 10.561, 23.531], [6.332, 1.815, 23.117], [9.089, 10.638, 19.85], [3.668, 7.068, 22.018], [7.737, 3.588, 17.971], [8.914, 10.566, 21.997], [2.224, 3.564, 23.542], [0.2, 8.109, 13.983], [1.43, 5.772, 18.34], [4.131, 8.969, 17.684], [6.333, 5.316, 23.114], [10.282, 3.566, 23.473], [1.077, 5.314, 23.108], [1.159, 10.657, 19.646], [6.671, 1.807, 17.741], [1.349, 3.864, 16.415], [5.077, 1.823, 21.536], [5.078, 8.817, 21.534], [7.481, 7.067, 23.529], [2.223, 7.067, 23.535], [3.904, 10.537, 19.869], [7.797, 8.816, 21.71], [10.324, 1.82, 21.516], [6.336, 3.468, 19.551], [9.083, 3.52, 19.851], [10.325, 8.82, 21.518], [6.885, 5.499, 18.37], [3.766, 1.821, 17.931], [6.334, 8.814, 23.113], [0.323, 5.669, 16.367], [7.481, 3.568, 23.531], [1.076, 8.818, 23.106], [4.152, 7.047, 19.727], [3.666, 10.57, 22.017], [5.037, 10.57, 23.489], [1.773, 7.123, 16.126], [2.222, 10.567, 23.538], [2.563, 10.532, 18.136], [9.598, 7.075, 19.79], [5.255, 1.777, 19.32], [9.223, 1.916, 17.655], [10.283, 7.068, 23.472], [5.037, 7.068, 23.494], [1.142, 3.496, 19.545], [5.254, 8.894, 19.444], [10.052, 10.655, 14.98], [2.98, 7.102, 17.741], [3.882, 5.164, 17.794], [10.364, 5.185, 19.455], [8.914, 3.567, 21.998], [10.469, 1.808, 19.357], [2.549, 1.819, 21.723], [10.325, 5.315, 21.52], [0.774, 10.049, 12.157], [2.552, 8.82, 21.725], [5.075, 5.321, 21.535], [1.736, 8.417, 18.667], [10.281, 10.572, 23.471], [7.796, 1.816, 21.72], [9.96, 5.129, 14.673], [7.9, 10.692, 18.042], [7.354, 4.068, 16.066], [1.161, 2.221, 14.084], [7.834, 3.99, 14.187], [9.468, 4.859, 17.684], [0.264, 2.118, 15.977], [1.302, 1.718, 17.721], [1.078, 6.414, 12.313], [9.154, 2.496, 14.527], [5.518, 9.062, 15.698], [0.223, 8.94, 15.89], [1.831, 9.951, 16.38], [7.442, 7.167, 17.272], [3.212, 1.118, 12.901], [9.718, 9.563, 17.664], [5.721, 7.158, 16.436], [9.465, 7.258, 16.436], [6.414, 10.576, 19.47], [1.858, 8.275, 12.564], [9.865, 6.376, 13.159], [7.195, 9.406, 16.712], [9.076, 4.479, 12.328], [4.738, 10.673, 14.887], [9.844, 1.11, 13.264]]}, "run_times": ["melt and quench of 2 cells with the learned potential PET-MAD, 64 runs (167 atoms): 2,352 to 5,204 s each on 4 vCPUs (AMD EPYC, Intel Xeon).", "r²SCAN relaxation, 128 runs (167 atoms): 99 to 1,208 s each on 16 vCPUs (AMD EPYC, Intel Xeon).", "HSE06 single point, 4 runs (167 atoms): 460 to 646 s each on 16 vCPUs (AMD EPYC)."]}